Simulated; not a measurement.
{"property": "nucleation of a metal on a surface: a small cluster, flat against heaped", "metal": "Zn", "atoms": 5, "substrate": "monolayer 1T-SnS₂", "series": ["Zn clusters on monolayer 1T-SnS₂, by the number of atoms", "Clusters of 5 atoms on monolayer 1T-SnS₂, by the metal", "Clusters of 5 Zn atoms, by the substrate"], "slab": "It's one free-standing layer. Its cell has 48 atoms.", "method": "Plane-wave PAW DFT, with a dipole correction, a 2×2 k-mesh and 0.03 eV of Gaussian smearing, from which the energies are extrapolated to none. r²SCAN+rVV10 (cutoff 450 eV) chose the structures. PBEsol (420 eV) and rev-vdW-DF2 (420 eV) relaxed those again wherever they give a value, with no wider search. Each of these has its own lattice constant. In the DFT code each final energy had a search for lower electronic states with collinear spins, which doesn't try every magnetic order. There is no spin–orbit, zero-point or thermal term, and no vibrations were calculated. The free atom is in each method's lowest state, which needn't be the real atom's.", "search": "The learned potentials PET-MAD-S v1.6.0 and PET-OMat-S v1.0.0 (with D3) and a third one relaxed 470 random, grown and altered starts, and any that split or came within 4.3 Å of its periodic image was dropped. r²SCAN+rVV10 at 450 eV on a 1×1 k-mesh shifted off Γ began to relax 22 of their low structures, and went on with 9, of which 3 had the full settings. A potential also chose some of the relaxations' steps, but every structure here ends on DFT's own forces (at most 0.06 eV/Å, or 0.08 in the other relaxed methods).", "definitions": "A cluster is heaped if an atom sits on top of others, or stands over 1.2 Å above one and clearly further from the slab, so an upright one counts. Any other is called flat, and can be tilted, puckered or even three-dimensional. Either may be a saddle. One under which a bond of the slab has parted counts apart, as reacted. Reactions, alloying and defects weren't searched for. But for their difference, the energies are of the lower of flat and heaped, and a positive binding is a gain.", "known_errors": "This method missed our own marks against measurements. In r²SCAN+rVV10, dimers' binding on metals had a median error of 47% (0.09 eV; always guessing the measured median gives 34%), too strong in 6 of 14, with the right sign in 10 of 11 changes over 0.1 eV. Lone atoms' binding, nearly all on metals, had a median error of 26% (0.53 eV; always guessing the measured median gives 15%), too strong in 21 of 26, with the right sign in 48 of 62 changes over 0.1 eV. Whether the flat cluster of six is the lower gave the observed wetting in 50 of 59 pairs, and wrongly said 'wets' in 9 and 'does not wet' in 0, while guessing that metals alone are wetted gets 50. No nitride, silica or passivated face was among these. A search of twice the effort from another seed, on 25 random pairs of this sort, ended over 0.1 eV lower for 8 of 129 structures and as much higher for 1 (by at most 1.2 eV, or 11% of that one's binding against free atoms). It found 6 forms that the first hadn't, and missed 3. With a denser mesh (and a metal one layer thicker) or a wider sheet, the binding per atom of 12 clusters of four against free atoms moved by at most 0.09 eV (2%). Heaped less flat moved by at most 0.11 eV (10% of its mean size), but for one case whose new search missed the lowest heap, by 2.0 eV.", "doubts": ["Some of these results are doubtful; see the notes after them."], "note": "Its flat form's atoms differ in height by 1.2 Å, so that form isn't a level layer.", "energies_eV": {"heaped less flat, for the whole cluster (positive if flat is lower)": {"r²SCAN+rVV10": -0.02, "PBEsol": -0.05, "rev-vdW-DF2": 0.02}, "binding per atom, against lone adatoms": {"r²SCAN+rVV10": 0.39, "PBEsol": 0.2, "rev-vdW-DF2": 0.18}, "binding of the last atom, against a lone adatom": {"r²SCAN+rVV10": 0.15, "PBEsol": 0.12, "rev-vdW-DF2": -0.14}, "energy per atom over the bulk metal": {"r²SCAN+rVV10": 0.85, "PBEsol": 0.68, "rev-vdW-DF2": 0.53}, "binding per atom, against free atoms": {"r²SCAN+rVV10": 0.83, "PBEsol": 0.9, "rev-vdW-DF2": 0.57}, "binding against two clusters, of 3 and 2 atoms": {"r²SCAN+rVV10": 0.1, "PBEsol": 0.23, "rev-vdW-DF2": -0.22}}, "agreement_on_the_sign": {"heaped less flat, for the whole cluster (positive if flat is lower)": "too close to tell, as a value is within 0.05 eV of zero", "binding per atom, against lone adatoms": "all 3 methods agree"}, "reacted_over_the_lowest_intact_in_r²SCAN+rVV10_eV": -0.36, "structures_in_r²SCAN+rVV10": {"surface_cell_ang": [[14.62, 0.0], [7.31, 12.66]], "flat": {"shape": "three-dimensional", "raised_atoms": 0, "distances_between_neighbours_ang": [2.38, 2.43, 2.44, 2.56, 2.62, 2.63], "each_atom's_nearest_in_the_slab_ang": ["S 2.32", "S 2.40, S 2.41, S 2.58", "S 2.32", "S 2.43, S 2.44", "S 2.80"], "heights_over_the_clean_slab's_highest_atom_but_H_ang": [1.77, 1.3, 1.76, 1.54, 2.53], "largest_move_of_a_slab_atom_but_H_ang": 0.35, "bader_charge_e": 2.01, "atoms'_Hirshfeld_moments_muB": [0.0, 0.0, 0.0, 0.0, 0.0], "moment_of_the_cell_muB": 0.0, "work_function_eV": 4.34, "binding_within_the_cluster_lifted_off_and_frozen_eV": 0.63, "binding_of_that_frozen_cluster_to_the_slab_eV": 3.5, "distance_to_its_periodic_image_ang": 10.3, "atoms_from_its_middle_ang": ["Zn 1.49 -1.64 -0.01", "Zn 1.65 0.95 -0.48", "Zn -0.66 2.11 -0.02", "Zn -2.18 -1.25 -0.24", "Zn -0.30 -0.17 0.75"], "nearest_slab_atoms_ang": ["S -1.86 3.09 -1.74", "S 1.74 -3.16 -1.74", "S 3.45 -0.03 -1.72", "S 1.69 3.01 -1.73", "S -3.67 -0.13 -1.79", "S -1.94 -3.12 -1.79", "S -0.13 -0.08 -2.04", "Sn -1.97 -1.14 -3.59"]}, "heaped": {"shape": "three-dimensional", "raised_atoms": 1, "distances_between_neighbours_ang": [2.42, 2.43, 2.47, 2.47, 2.54, 2.81, 2.84], "each_atom's_nearest_in_the_slab_ang": ["S 2.33", "S 2.34", "S 2.39, S 2.40, S 2.59", "S 2.39, S 2.40, S 2.59", "S 2.96"], "heights_over_the_clean_slab's_highest_atom_but_H_ang": [1.8, 1.82, 1.32, 1.31, 2.72], "largest_move_of_a_slab_atom_but_H_ang": 0.29, "bader_charge_e": 2.01, "atoms'_Hirshfeld_moments_muB": [0.0, 0.0, 0.0, 0.0, 0.0], "moment_of_the_cell_muB": 0.0, "work_function_eV": 4.27, "binding_within_the_cluster_lifted_off_and_frozen_eV": 0.88, "binding_of_that_frozen_cluster_to_the_slab_eV": 3.28, "distance_to_its_periodic_image_ang": 10.8, "atoms_from_its_middle_ang": ["Zn -0.64 1.83 0.01", "Zn -1.92 -0.36 0.03", "Zn 0.20 -2.19 -0.48", "Zn 1.98 0.94 -0.49", "Zn 0.38 -0.22 0.93"], "nearest_slab_atoms_ang": ["S -1.52 3.04 -1.78", "S -3.39 -0.20 -1.79", "S 3.73 -0.09 -1.74", "S -1.54 -3.20 -1.78", "S 1.96 -3.20 -1.75", "S 2.01 2.95 -1.80", "S 0.17 -0.10 -2.02"]}, "reacted": {"shape": "three-dimensional", "distances_between_neighbours_ang": [2.35, 2.35, 2.61, 3.13, 3.26, 3.31], "each_atom's_nearest_in_the_slab_ang": ["S 2.27, S 2.29, S 2.39, Sn 2.53", "S 2.30, S 2.47", "S 2.35", "S 3.00, S 3.34", "S 2.95"], "heights_over_the_clean_slab's_highest_atom_but_H_ang": [0.05, 1.8, 1.8, 2.5, 2.79], "slab_bonds_parted": {"S–Sn": 3}, "largest_move_of_a_slab_atom_but_H_ang": 1.04, "bader_charge_e": 1.98, "atoms'_Hirshfeld_moments_muB": [0.0, 0.0, 0.0, 0.0, 0.0], "moment_of_the_cell_muB": 0.0, "highest_filled_and_lowest_empty_level_on_the_mesh_from_the_vacuum_eV": [-5.04, -4.56], "distance_to_its_periodic_image_ang": 10.5, "atoms_from_its_middle_ang": ["Zn 1.76 -1.22 -1.74", "Zn 1.64 1.38 0.01", "Zn -2.55 0.65 0.01", "Zn -0.41 -1.70 0.72", "Zn -0.44 0.89 1.00"], "nearest_slab_atoms_ang": ["S 3.33 0.29 -1.10", "S 1.64 -3.51 -1.63", "S -3.88 -0.10 -1.78", "S -0.33 -0.06 -1.80", "S 1.53 3.09 -1.77", "Sn 1.80 -1.23 -4.27", "S -2.06 3.01 -1.82", "S -2.05 -3.22 -1.76"]}}, "lone_adatom": {"binding_against_the_free_atom_eV": {"r²SCAN+rVV10": 0.44, "PBEsol": 0.7, "rev-vdW-DF2": 0.39}, "in_r²SCAN+rVV10": {"each_atom's_nearest_in_the_slab_ang": ["S 2.36, S 2.36, S 2.36"], "heights_over_the_clean_slab's_highest_atom_but_H_ang": [1.12], "largest_move_of_a_slab_atom_but_H_ang": 0.08, "bader_charge_e": 0.72, "atoms'_Hirshfeld_moments_muB": [0.0], "moment_of_the_cell_muB": 0.0, "highest_filled_and_lowest_empty_level_on_the_mesh_from_the_vacuum_eV": [-5.13, -4.86]}}, "free_atom's_unpaired_electrons": {"r²SCAN+rVV10": 0.0, "PBEsol": 0.0, "rev-vdW-DF2": 0.0, "HSE06+D3(BJ)": 0.0}, "bulk_metal_cohesive_energy_eV": {"r²SCAN+rVV10": 1.69, "PBEsol": 1.58, "rev-vdW-DF2": 1.1}, "clean_slab_in_r²SCAN+rVV10": {"band_edges_from_the_vacuum_on_a_3x3_mesh_through_Gamma_eV": [-7.12, -5.16]}, "other_runs": "Those of the lone adatom, the clean slab and the other references are in this pair's record of two atoms, and each smaller cluster's in its own.", "notes_on_the_results": {"doubts": ["With 1 and 5 Zn a reacted structure lies lower in r²SCAN+rVV10, so the intact ones that the energies use are only metastable."]}, "run_times": ["relaxations with a learned potential, and not DFT, 5 runs (53 atoms): 1 to 26 s each on one shared H100.", "search for a cluster's structures on the learned potential PET-MAD-S v1.6.0 (53 atoms): 299 s on 8 vCPUs (AMD EPYC).", "search for a cluster's structures on the learned potential PET-OMat-S v1.0.0 (53 atoms): 143 s on 8 vCPUs (Intel Xeon).", "r²SCAN+rVV10 points of a first look at a cluster, in the DFT code, 9 runs (53 atoms): 10 to 17 s each on one H100.", "r²SCAN+rVV10 points of a first look at a cluster (first steps chosen on PET-MAD-S v1.6.0, corrected to them), in the DFT code, 7 runs (53 atoms): 18 to 46 s each on one H100.", "r²SCAN+rVV10 points of a first look at a cluster (first steps chosen on PET-OMat-S v1.0.0, corrected to them), in the DFT code, 6 runs (53 atoms): 16 to 22 s each on one H100.", "r²SCAN+rVV10 points that relax a cluster (first steps chosen on PET-MAD-S v1.6.0, corrected to them), in the DFT code, 4 runs (53 atoms): 19 to 33 s each on one H100.", "r²SCAN+rVV10 points that relax a cluster, in the DFT code, 3 runs (53 atoms): 10 to 19 s each on one H100.", "r²SCAN+rVV10 points that relax a cluster (first steps chosen on PET-OMat-S v1.0.0, corrected to them), in the DFT code, 2 runs (53 atoms): 16 s each on one H100.", "r²SCAN+rVV10 points that relax a cluster, with the search for lower states (first steps chosen on PET-MAD-S v1.6.0, corrected to them), in the DFT code (53 atoms): 34 s on one H100.", "r²SCAN+rVV10 points that relax a cluster, with the search for lower states (first steps chosen on PET-OMat-S v1.0.0, corrected to them), in the DFT code (53 atoms): 45 s on one H100.", "r²SCAN+rVV10 points that relax a cluster, with the search for lower states, in the DFT code (53 atoms): 17 s on one H100.", "PBEsol points that relax a cluster, with the search for lower states (first steps chosen on PET-MAD-S v1.6.0, corrected to them), in the DFT code (53 atoms): 20 s on one H100.", "rev-vdW-DF2 points that relax a cluster, with the search for lower states (first steps chosen on PET-MAD-S v1.6.0, corrected to them), in the DFT code (53 atoms): 25 s on one H100.", "r²SCAN+rVV10 single points of a cluster lifted off its slab, with the search for lower states, in the DFT code, 2 runs (5 atoms): 9 s each on one H100.", "PBEsol points that relax a cluster, with the search for lower states (first steps chosen on PET-OMat-S v1.0.0, corrected to them), in the DFT code (53 atoms): 18 s on one H100.", "rev-vdW-DF2 points that relax a cluster, with the search for lower states (first steps chosen on PET-OMat-S v1.0.0, corrected to them), in the DFT code (53 atoms): 21 s on one H100."]}